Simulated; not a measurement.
{"formula": "LaZnAl", "space_group": "Pnma", "property": "relaxed structure and formation energy", "method": {"name": "r²SCAN", "program": "dft", "known_error": "On alloys and other crystals with few anions or none in our tests, it missed measured formation enthalpies by 0.05 eV per atom and volumes by 1.5% on average. Its competing phases and elements may have used any of our builds. Put on one zero, their energies agreed within 0.13 meV per atom in nine of ten, but about one magnetic run in fifty ended in another state."}, "notes": ["A learned potential took the relaxation's first steps, and DFT finished it. No distortion of lower symmetry was looked for, except any that an order of spins or orbitals brings, so the crystal may be unstable against one.", "The hull is built from a list of measured and predicted phases of these elements, in the same method. Most of those were relaxed by a learned potential and then loosely by DFT, which in a few left the potential's cell as it was.", "The states at the Fermi level are averaged over about 0.1 eV.", "The formation energy is relative to double hcp La, hcp Zn and fcc Al."], "structure": {"cell": {"a": 7.789, "b": 4.678, "c": 7.568}, "sites": [["La", "4c", 0.0092, 0.25, 0.2048], ["Zn", "4c", 0.3157, 0.25, 0.9176], ["Al", "4c", 0.1886, 0.25, 0.5936]], "relaxed_in": "r²SCAN", "before_relaxation": {"source": "a calculated one from the Open Quantum Materials Database", "space_group": "Pnma", "cell": {"a": 7.754, "b": 4.674, "c": 7.594}, "sites": [["La", "4c", 0.0098, 0.25, 0.2036], ["Zn", "4c", 0.3167, 0.25, 0.9186], ["Al", "4c", 0.1893, 0.25, 0.5942]]}}, "values": {"formation_energy_eV_per_atom": -0.483, "energy_above_hull_meV_per_atom": 0, "cohesive_energy_eV_per_atom": 3.48, "band_gap_eV": 0.0, "states_at_fermi_level_per_eV_per_atom": 0.29, "unenhanced_sommerfeld_coefficient_mJ_per_K2_per_mol_of_atoms": 0.69, "density_g_per_cm3": 5.57, "volume_Å3_per_atom": 22.98, "magnetic_order": "none", "dimensions_of_bonding": 3, "is_polar": false, "nearest_neighbours_Å": {"Zn–Al": 2.64, "La–Zn": 3.15}, "neighbours": {"La": "6 Zn (2 at 3.15, 2 at 3.23 and 2 at 3.57 Å), 6 Al at 3.19 to 3.42 Å and 4 La (2 at 3.89 and 2 at 3.95 Å)", "Zn": "4 Al (1 at 2.64, 2 at 2.69 and 1 at 2.91 Å) and 6 La (2 at 3.15, 2 at 3.23 and 2 at 3.57 Å)", "Al": "4 Zn (1 at 2.64, 2 at 2.69 and 1 at 2.91 Å) and 6 La at 3.19 to 3.42 Å"}, "shortest_distances_of_other_pairs_Å": {"Zn–Zn": 3.91}, "lowest_mixture_of_other_formulas": [{"formula": "La6Zn7Al5", "space_group": "Cm", "share_of_atoms": 0.857, "formation_energy_eV_per_atom": -0.471, "structure_is_from": "our own calculations"}, {"formula": "LaAl2", "space_group": "Fd-3m", "share_of_atoms": 0.143, "formation_energy_eV_per_atom": -0.541, "structure_is_from": "the Materials Project"}], "energy_above_that_mixture_meV_per_atom": -1}, "notes_on_the_results": {"notes": ["Another structure of this formula, one from the Materials Project in space group C2/m, lies 4 meV per atom above the crystal, which counts as a tie, and has nearly the same volume.", "No lower state came from starting with parallel spins.", "It has no gap, as the valence and conduction bands overlap, by at least 0.54 eV."]}, "run_times": {"relaxation_and_ground_state": ["The learned potential PET-MAD, first guess at the structure, which DFT may not use (12 atoms): 17 s on 4 vCPUs (AMD EPYC).", "r²SCAN single point, 4 runs (12 atoms): from 11 s (128 k-points, light settings) to 34 s (128 k-points, spin-polarised, light settings) on 4 vCPUs, summing to 93 s.", "r²SCAN single point (12 atoms, 320 k-points): 9 s on 16 vCPUs (AMD EPYC).", "r²SCAN relaxation (12 atoms, 144 k-points, 6 steps): 14 s on 16 vCPUs (AMD EPYC).", "r²SCAN single point with band energies, 2 runs (12 atoms, 160 k-points): 12 s (bands at 465 k-points) and 14 s (bands at 141 k-points) on 16 vCPUs (AMD EPYC).", "r²SCAN single point with band energies, 2 runs (12 atoms, 160 k-points): 19 s (bands at 14 k-points) and 19 s (bands at 17 k-points) on 4 vCPUs (Intel Xeon).", "Together these used 23 vCPU-minutes."]}}